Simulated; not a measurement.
{"conductor": "Cu (fcc)", "grain_boundary": "asymmetric 52.2° boundary (3 -4 0)/(2 -11 10) (Σ75)", "guest": "H", "series": ["One H atom in each repeat of the asymmetric 52.2° boundary (3 -4 0)/(2 -11 10) (Σ75) of Cu (fcc)"], "method_of_the_energies": "Plane-wave PAW DFT in our DFT code, at 0 K, without vibrations or spin–orbit coupling. The periodic cell has 251 atoms, and two boundaries about 15 Å apart, which an inversion makes alike. r²SCAN relaxed its atoms (to 0.015 eV/Å, on a coarser mesh, and without the program's test for saddles) and its third vector. The energies are single points on a mesh of 20 k-points in the whole zone, in a single layer along the normal, with a Gaussian smearing of 0.15 eV extrapolated to none, and with the search for lower electronic states on. Those in PBEsol and RPBE are on r²SCAN's structures, scaled evenly to each method's own bulk volume. The plane waves fade out smoothly around 540 eV in r²SCAN, 510 eV in PBEsol and 510 eV in RPBE. The segregation energy is the cost of moving the guest to the boundary from the perfect crystal, so a negative one favours the boundary. In the perfect crystal the guest has the lowest of 3 forms that r²SCAN relaxed, in holes that a learned potential proposed or in an atom's place. That cell is fixed, and has 144 sites and 78 k-points. Any of the host's atoms that are gained or lost count at the bulk's energy. The clean boundary has the same cutoffs and k-points.", "method_of_the_resistance": "Landauer transmission at zero bias between two semi-infinite perfect crystals, from plane-wave PAW DFT in our DFT code, in r²SCAN, PBEsol and LAK (the meta-GGA of Lebeda, Aschebrock and Kümmel), all on one structure. The junction's potential comes from a slab of 379 atoms, with about 15 Å or more of each crystal, k-points that span 38 Å or more, a Gaussian smearing of 0.1 eV and no search for lower electronic states. Each crystal's potential comes from a bulk run of its own. The plane waves fade out smoothly around 540 eV in r²SCAN, 510 eV in PBEsol and 570 eV in LAK. The conductance per area, G, is averaged over the electrons' energies at 300 K, with the atoms at rest, and is summed over 62 inequivalent k-points in r²SCAN, on a fixed mesh of 12×10. With G₁ and G₂ the perfect crystals' ballistic conductances, the specific resistance is 1/G − (1/G₁ + 1/G₂)/2, a formula that takes the arriving electrons' directions to be randomised. 1 fΩ m² is 10⁻¹⁵ Ω m². The junction is one boundary of the periodic cell, cut midway to the next on each side, and not relaxed again. The program's second, refined self-consistent run was left out.", "structure_found_by": "The clean boundary is the lowest that r²SCAN relaxed after a search on learned potentials. The learned potential PET-MAD relaxed one H atom in each of 176 of the boundary's holes, which gave 151 unlike sites that lie within 4 Å of its plane and beside a disturbed atom. This series takes that potential's three lowest, and others spread evenly over its ranks. This one was number 107 from the lowest, and r²SCAN relaxed it, with no annealing. The guests repeat with the cell.", "tests": "For three lone O and C atoms at such boundaries in Ru and Cu, finer meshes at the boundary changed the segregation energy by at most 0.025 eV (2.5%). A finer sum over k-points, with 15 Å of each crystal in place of 11, changed the added resistance by at most 3% of itself. Thicker grains weren't tested with a guest. Without one, grains about 1.7 times as thick changed the resistance by 7% in MoSi2, by 4% in Cu and by under 2% in seven other conductors. On 15 ordered grain boundaries in 11 conductors, 25 Å of each crystal in the slab changed the resistance by at most 0.5%. As a second code, SIESTA with TBtrans repeated 21 of our smaller general boundaries and faults in PBEsol, on the same structures and by the same formula. Of those, 9 had guests, and all were drawn at random. Our DFT code's whole resistance differed from SIESTA's by a median 0.9%, and by at most 19%.", "lab_check": "We found no usable measurement of what a known amount of an impurity adds to a boundary's resistance. On elemental metals' clean boundaries this method missed its lab check, as in earlier studies, since real polycrystals resisted up to several times as much. These energies haven't been compared with measurements.", "geometry": {"chosen": "At random, from the boundaries with unlike planes on the two sides that fit a small periodic cell, are turned by over 15° and lie over 10° from a symmetric one, leaving out those near Σ3 to Σ11. It stands for a general boundary, but isn't a draw from a real film's.", "lower grain": {"plane": "(3 -4 0)", "along_x": "[4 3 1]"}, "upper grain": {"plane": "(2 -11 10)", "along_x": "[5 0 -1]"}, "disorientation_deg": 52.2, "that_smallest_equivalent_rotation's_axis_from_the_boundary's_normal_deg": 90, "sigma": 75, "largest_strain_of_either_grain_in_the_plane_percent": 0.0, "r²SCAN_lattice_constants_A": [3.576, 3.576, 3.576]}, "doubts": ["Some of these results are doubtful; see the notes after them."], "guests_per_nm2": 1.04, "segregation_energy_eV": {"r²SCAN": 0.01, "PBEsol": 0.04, "RPBE": 0.01}, "resistance": {"r²SCAN": {"specific_resistance_fOhm_m2": 0.211, "conductance_per_fOhm_m2": 0.9374, "perfect_crystal's_ballistic_conductance_per_fOhm_m2": 1.17, "percent_of_channels_reflected": 19.7, "percent_that_must_reflect_for_want_of_a_channel_at_the_same_wavevector_of_this_cell": 3.0, "change_in_the_resistance_on_every_other_k_point_percent": 0.7}, "PBEsol": {"specific_resistance_fOhm_m2": 0.208, "conductance_per_fOhm_m2": 0.9404, "perfect_crystal's_ballistic_conductance_per_fOhm_m2": 1.17, "percent_of_channels_reflected": 19.6, "percent_that_must_reflect_for_want_of_a_channel_at_the_same_wavevector_of_this_cell": 3.0, "change_in_the_resistance_on_every_other_k_point_percent": 0.7}, "LAK": {"specific_resistance_fOhm_m2": 0.218, "conductance_per_fOhm_m2": 0.9301, "perfect_crystal's_ballistic_conductance_per_fOhm_m2": 1.17, "percent_of_channels_reflected": 20.3, "percent_that_must_reflect_for_want_of_a_channel_at_the_same_wavevector_of_this_cell": 3.0, "change_in_the_resistance_on_every_other_k_point_percent": 0.1}}, "its_range_across_methods_as_percent_of_their_mean": 4.6, "resistivity_that_one_such_boundary_across_a_line_every_10_nm_would_add_uOhm_cm": {"r²SCAN": 2.11, "PBEsol": 2.08, "LAK": 2.18}, "the_clean_boundary": {"r²SCAN_energy_J_m2": 0.93, "specific_resistance_fOhm_m2": {"r²SCAN": 0.196, "PBEsol": 0.195, "LAK": 0.202}}, "added_resistance": {"fOhm_m2": {"r²SCAN": 0.015, "PBEsol": 0.013, "LAK": 0.016}, "as_percent_of_the_clean": {"r²SCAN": 7.5, "PBEsol": 6.5, "LAK": 7.9}, "agreement": "Every method has the resistance rise.", "fOhm_m2_on_every_other_k_point": {"r²SCAN": 0.013, "PBEsol": 0.012, "LAK": 0.015}}, "the_boundary": {"about": "In r²SCAN, against the perfect crystal with as many atoms. An atom is disturbed if its dozen or so nearest neighbours lie, as a root mean square, over 0.25 Å from their places on either side. Those counts, the distances and the holes are of the host's atoms alone. A guest's neighbours reach to 1.25 times its shortest bond to another element, allowing for the atoms' sizes.", "guests": [{"height_over_the_boundary's_plane_A": 1.5, "neighbours_A": [["Cu", 1.66], ["Cu", 1.67], ["Cu", 1.77], ["Cu", 1.83], ["Cu", 1.84]], "Voronoi_volume_A3": 7.0, "Bader_charge_e": -0.28}], "the_guest_in_the_bulk": {"sort": "an added atom", "neighbours_A": [["Cu", 1.83], ["Cu", 1.83], ["Cu", 1.83], ["Cu", 1.83], ["Cu", 1.83], ["Cu", 1.83]], "Voronoi_volume_A3": 6.1, "Bader_charge_e": -0.28}, "farthest_that_a_host_atom_moved_A": 0.22, "with_the_guests": {"repeat's_area_A2": 95.9, "excess_volume_A3_per_A2": 0.24, "disturbed_atoms_per_nm2": 36.5, "thickness_of_their_layer_A": 5.9, "change_in_pairs_within_3.05_A_per_nm2": {"Cu–Cu": -10.4}, "shortest_distances_A": {"Cu–Cu": {"here": 2.3, "in_the_bulk": 2.53}}, "roomiest_hole's_distance_to_its_atoms_A": {"here": 2.01, "in_the_bulk": 1.79}}, "clean": {"repeat's_area_A2": 95.9, "excess_volume_A3_per_A2": 0.21, "disturbed_atoms_per_nm2": 38.6, "thickness_of_their_layer_A": 5.9, "change_in_pairs_within_3.05_A_per_nm2": {"Cu–Cu": -10.4}, "shortest_distances_A": {"Cu–Cu": {"here": 2.29, "in_the_bulk": 2.53}}, "roomiest_hole's_distance_to_its_atoms_A": {"here": 2.0, "in_the_bulk": 1.79}}}, "structure": {"repeat_in_the_plane_A": [[9.1162, 0.0, 0.0], [2.1037, 10.5187, 0.0]], "lower_crystal": {"fills_the_heights_below_A": -0.179, "vectors_A": [[0.7012, 3.5062, 0.0], [-8.415, 3.5062, 0.0], [-2.4544, 0.4909, 0.3576]], "atoms_A": [["Cu", 0.0, 0.0, 0.0]]}, "atoms_between_A": [["Cu", 0.695, 3.498, -0.013], ["Cu", 0.0, 0.0, 0.0], ["Cu", 1.408, 7.021, 0.013], ["Cu", 8.064, 7.506, 0.357], ["Cu", 6.654, 0.492, 0.375], ["Cu", 7.362, 3.997, 0.377], ["Cu", 5.612, 7.992, 0.705], ["Cu", 4.201, 0.979, 0.715], ["Cu", 4.91, 4.493, 0.72], ["Cu", 2.452, 4.986, 1.046], ["Cu", 1.748, 1.461, 1.058], ["Cu", 3.155, 8.489, 1.059], ["Cu", 9.808, 8.982, 1.435], ["Cu", 9.12, 5.482, 1.437], ["Cu", 8.397, 1.954, 1.445], ["Cu", 6.667, 5.969, 1.795], ["Cu", 7.35, 9.459, 1.796], ["Cu", 5.954, 2.46, 1.797], ["Cu", 4.207, 6.462, 2.121], ["Cu", 4.897, 9.939, 2.14], ["Cu", 3.504, 2.95, 2.145], ["Cu", 1.035, 3.434, 2.443], ["Cu", 2.433, 10.437, 2.49], ["Cu", 1.754, 6.964, 2.504], ["Cu", 8.413, 7.448, 2.861], ["Cu", 7.724, 3.949, 2.879], ["Cu", 6.979, 0.398, 2.898], ["Cu", 4.534, 0.898, 3.202], ["Cu", 5.946, 7.914, 3.223], ["Cu", 5.275, 4.448, 3.239], ["Cu", 2.801, 4.935, 3.511], ["Cu", 2.092, 1.376, 3.537], ["Cu", 3.488, 8.407, 3.577], ["Cu", 8.722, 1.863, 3.932], ["Cu", 9.49, 5.446, 3.935], ["Cu", 10.14, 8.902, 3.948], ["Cu", 6.302, 2.406, 4.262], ["Cu", 7.052, 5.943, 4.329], ["Cu", 7.655, 9.35, 4.334], ["Cu", 4.54, 6.395, 4.624], ["Cu", 3.877, 2.902, 4.646], ["Cu", 5.21, 9.841, 4.668], ["Cu", 1.375, 3.357, 4.83], ["Cu", 2.746, 10.345, 4.966], ["Cu", 2.104, 6.919, 5.057], ["Cu", 8.119, 3.916, 5.358], ["Cu", 8.767, 7.391, 5.388], ["Cu", 7.256, 0.259, 5.448], ["Cu", 4.826, 0.835, 5.625], ["Cu", 5.74, 4.486, 5.775], ["Cu", 6.221, 7.803, 5.791], ["Cu", 3.09, 4.822, 5.938], ["Cu", 2.419, 1.323, 5.995], ["Cu", 3.801, 8.339, 6.172], ["Cu", 8.988, 1.737, 6.407], ["Cu", 9.833, 5.428, 6.472], ["Cu", 10.42, 8.844, 6.521], ["Cu", 6.655, 2.321, 6.636], ["Cu", 7.929, 9.123, 6.959], ["Cu", 4.638, 6.227, 7.112], ["Cu", 7.563, 6.157, 7.123], ["Cu", 1.522, 3.241, 7.156], ["Cu", 4.401, 3.075, 7.203], ["Cu", 5.486, 9.842, 7.246], ["Cu", 3.054, 10.319, 7.382], ["Cu", 2.327, 6.977, 7.722], ["Cu", 8.264, 3.807, 7.788], ["Cu", 5.269, 0.719, 7.907], ["Cu", 7.675, 0.229, 8.122], ["Cu", 6.033, 7.722, 8.337], ["Cu", 2.849, 4.692, 8.353], ["Cu", 2.921, 1.671, 8.373], ["Cu", 6.067, 4.841, 8.516], ["Cu", 9.318, 7.96, 8.621], ["Cu", 9.665, 5.501, 8.957], ["Cu", 6.499, 2.464, 8.99], ["Cu", 3.774, 8.615, 9.071], ["Cu", 0.916, 3.053, 9.414], ["Cu", 4.206, 6.21, 9.549], ["Cu", 1.154, 0.544, 9.561], ["Cu", 7.416, 9.265, 9.61], ["Cu", 4.392, 3.549, 9.79], ["H", 2.941, 0.826, 9.803], ["Cu", 7.577, 6.543, 9.82], ["Cu", 4.735, 1.129, 10.108], ["Cu", 10.642, 9.538, 10.156], ["Cu", 7.907, 4.09, 10.218], ["Cu", 1.975, 7.085, 10.275], ["Cu", 8.263, 1.58, 10.36], ["Cu", 2.327, 4.641, 10.719], ["Cu", 5.595, 7.684, 10.836], ["Cu", 5.146, 10.04, 10.844], ["Cu", 2.624, 2.141, 10.948], ["Cu", 5.835, 5.139, 11.091], ["Cu", 8.965, 8.103, 11.241], ["Cu", 6.565, 0.13, 11.308], ["Cu", 6.175, 2.654, 11.397], ["Cu", 9.324, 5.643, 11.511], ["Cu", 3.354, 8.642, 11.71], ["Cu", 9.647, 3.15, 11.835], ["Cu", 0.866, 0.624, 11.933], ["Cu", 3.748, 6.188, 12.0], ["Cu", 4.067, 3.68, 12.281], ["Cu", 6.94, 9.2, 12.284], ["Cu", 7.248, 6.674, 12.426], ["Cu", 4.421, 1.176, 12.467], ["Cu", 7.571, 4.195, 12.725], ["Cu", 10.363, 9.648, 12.764], ["Cu", 1.625, 7.179, 12.854], ["Cu", 7.914, 1.678, 12.872], ["Cu", 1.958, 4.701, 13.177], ["Cu", 4.773, 10.203, 13.321], ["Cu", 5.15, 7.731, 13.341], ["Cu", 2.298, 2.204, 13.391], ["Cu", 5.476, 5.229, 13.609], ["Cu", 8.641, 8.208, 13.817], ["Cu", 6.193, 0.209, 13.84], ["Cu", 5.818, 2.732, 13.856], ["Cu", 8.985, 5.725, 14.045], ["Cu", 3.025, 8.736, 14.278], ["Cu", 9.312, 3.229, 14.32], ["Cu", 0.552, 0.724, 14.368], ["Cu", 3.379, 6.252, 14.494], ["Cu", 3.712, 3.761, 14.779], ["Cu", 6.543, 9.267, 14.8], ["Cu", 4.066, 1.264, 14.894], ["Cu", 6.888, 6.759, 14.944]], "upper_crystal": {"fills_the_heights_above_A": 15.084, "vectors_A": [[9.1162, 0.0, 0.0], [2.1037, 10.5187, 0.0], [0.3506, -2.5011, 0.1192]], "atoms_A": [["Cu", 6.877, 6.765, 15.024]]}}, "notes_on_the_results": {"doubts": ["Atoms in the middle between the two boundaries lie up to 0.2 Å from the crystal's sites, so the junction is strained where it meets the perfect crystals, and a longer cell may give other values."]}, "run_times": ["relaxations of the guest in the boundary's holes, on the learned potential PET-MAD (251 atoms): 463 s on 32 vCPUs (Intel Xeon).", "r²SCAN relaxation of the boundary with its guest, in our DFT code (251 atoms): 225 s on 16 vCPUs (AMD EPYC 9R45).", "r²SCAN single points of the grains' perfect crystals, in our DFT code, 2 runs (1 atoms): 8 to 14 s each on one H200.", "r²SCAN relaxation of the clean boundary, in our DFT code (249 atoms): 11 s on one H200.", "relaxations of the guest in the perfect crystal's holes, on the learned potential PET-MAD (145 atoms): 55 s on 32 vCPUs (Intel Xeon).", "r²SCAN relaxation of the guest in the perfect crystal, in our DFT code, 3 runs (144 to 145 atoms): 13 to 20 s each on one H200.", "r²SCAN single point of the perfect supercell, in our DFT code (144 atoms): 45 s on 16 vCPUs (AMD EPYC).", "r²SCAN single point of the guest in the perfect crystal, in our DFT code (145 atoms): 87 s on one H200.", "r²SCAN single point of the perfect supercell, in our DFT code (144 atoms): 127 s on one H200.", "PBEsol relaxation of the bulk, in our DFT code (1 atoms): 6 s on 16 vCPUs (AMD EPYC).", "PBEsol single point of the guest in the perfect crystal, in our DFT code (145 atoms): 83 s on one H200.", "PBEsol single point of the perfect supercell, in our DFT code (144 atoms): 35 s on one H200.", "RPBE relaxation of the bulk, in our DFT code (1 atoms): 6 s on 16 vCPUs (AMD EPYC).", "RPBE single point of the guest in the perfect crystal, in our DFT code (145 atoms): 66 s on one H200.", "RPBE single point of the perfect supercell, in our DFT code (144 atoms): 41 s on one H200.", "r²SCAN single point of the bicrystal with its guests, in our DFT code (251 atoms): 1,932 s on 32 vCPUs (Intel Xeon).", "PBEsol single point of the bicrystal with its guests, in our DFT code (251 atoms): 1,658 s on 32 vCPUs (AMD EPYC 9755).", "PBEsol single points of the grains' perfect crystals, in our DFT code (1 atoms): 14 s on one H200.", "RPBE single point of the bicrystal with its guests, in our DFT code, in which at least one calculation stopped for want of memory: 793 s on 32 vCPUs (AMD EPYC).", "RPBE single point of the bicrystal with its guests, in our DFT code (251 atoms): 48 s on one H100.", "RPBE single points of the grains' perfect crystals, in our DFT code (1 atoms): 12 s on one H200.", "r²SCAN single point of the bicrystal, in our DFT code (249 atoms): 128 s on one H200.", "PBEsol single point of the bicrystal, in our DFT code (249 atoms): 43 s on one H200.", "RPBE single point of the bicrystal, in our DFT code (249 atoms): 45 s on one H200.", "r²SCAN transmission in our DFT code (379 atoms): 274 s on one H100.", "PBEsol transmission in our DFT code (379 atoms): 248 s on one H100.", "LAK transmission in our DFT code (379 atoms): 282 s on one H100.", "r²SCAN transmission in our DFT code (378 atoms): 236 s on one H200.", "PBEsol transmission in our DFT code (378 atoms): 226 s on one H200.", "LAK transmission in our DFT code (378 atoms): 264 s on one H200.", "r²SCAN relaxation of the boundary with its guests taken out again, in our DFT code (249 atoms): 635 s on 16 vCPUs (AMD EPYC 9755)."]}